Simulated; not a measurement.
{"formula": "NaPd6InO8", "space_group": "Pm-3", "property": "relaxed structure and formation energy", "method": {"name": "r²SCAN", "program": "dft", "known_error": "On oxides and halides in our tests, it missed measured formation enthalpies by 0.07 eV per atom and volumes by 1% on average. Its competing phases and elements may have used any of our builds. Put on one zero, their energies agreed within 0.13 meV per atom in nine of ten, but about one magnetic run in fifty ended in another state."}, "notes": ["A learned potential took the relaxation's first steps, and DFT finished it. No distortion of lower symmetry was looked for, except any that an order of spins or orbitals brings, so the crystal may be unstable against one.", "The hull is built from a list of measured and predicted phases of these elements, in the same method. Most of those were relaxed by a learned potential and then loosely by DFT, which in a few left the potential's cell as it was.", "In our tests the cohesive energies of 22 transition metals missed by 0.4 eV per atom on average, and a compound carries its elements' errors in proportion.", "The formation energy is relative to bcc Na, fcc Pd (ferromagnetic in r²SCAN, unlike the real metal; the moments lower that metal by about 10 meV per Pd atom), tetragonal In and O₂ molecules.", "Our list of phases has no other structure of this formula, so none was compared."], "caution": "Some of these results are doubtful; see the notes after them.", "structure": {"cell": {"a": 5.739}, "sites": [["Na", "1a", 0, 0, 0], ["Pd", "6f", 0.249, 0, 0.5], ["In", "1b", 0.5, 0.5, 0.5], ["O", "8i", 0.2635, 0.2635, 0.2635]], "relaxed_in": "r²SCAN", "before_relaxation": {"source": "a calculated one, made by putting other elements into a structure from the Materials Project or the Crystallography Open Database and relaxing it with the learned potential PET-OMat", "space_group": "Pm-3", "cell": {"a": 5.798}, "sites": [["Na", "1a", 0, 0, 0], ["Pd", "6f", 0.2492, 0, 0.5], ["In", "1b", 0.5, 0.5, 0.5], ["O", "8i", 0.2627, 0.2627, 0.2627]]}}, "values": {"formation_energy_eV_per_atom": -0.901, "energy_above_hull_meV_per_atom": 17, "cohesive_energy_eV_per_atom": 4.08, "band_gap_eV": 0.0, "states_at_fermi_level_per_eV_per_atom": 0.15, "unenhanced_sommerfeld_coefficient_mJ_per_K2_per_mol_of_atoms": 0.36, "density_g_per_cm3": 7.94, "volume_Å3_per_atom": 11.81, "magnetic_order": "none", "dimensions_of_bonding": 3, "is_polar": false, "nearest_neighbours_Å": {"Pd–O": 2.03, "In–O": 2.35, "Na–O": 2.62}, "neighbours": {"Na": "8 O at 2.62 Å [NaO₈ cube]", "Pd": "4 O at 2.03 Å and 2 Pd at 2.86 and 2.88 Å [PdO₄ square, angles 84 to 96°]", "In": "8 O at 2.35 Å [InO₈ cube]", "O": "3 Pd at 2.03 Å, 1 In at 2.35 Å and 1 Na at 2.62 Å"}, "shortest_distances_of_other_pairs_Å": {"Na–Pd": 3.21, "Pd–In": 3.21}, "lowest_mixture_of_other_formulas": [{"formula": "NaPd3O4", "space_group": "Pm-3n", "share_of_atoms": 0.5, "formation_energy_eV_per_atom": -0.891, "structure_is_from": "the Materials Project"}, {"formula": "PdO", "space_group": "P4_2/mmc", "share_of_atoms": 0.312, "formation_energy_eV_per_atom": -0.586, "structure_is_from": "the Materials Project"}, {"formula": "In2O3", "space_group": "Ia-3", "share_of_atoms": 0.156, "formation_energy_eV_per_atom": -1.851, "structure_is_from": "the Materials Project"}, {"formula": "Pd", "share_of_atoms": 0.031}], "energy_above_that_mixture_meV_per_atom": 17}, "notes_on_the_results": {"notes": ["The states at the Fermi level are averaged over about 0.1 eV. Its bands overlap so little that this average may be what gives it most of them, so they and the Sommerfeld coefficient are only rough.", "Through its 8 O, Na shares edges with 12 Pd, and corners with 8 In. Through its 4 O, Pd shares edges with 2 Na and 2 In, and corners with 8 Pd (Pd–O–Pd 120°). Through its 8 O, In shares edges with 12 Pd, and corners with 8 Na.", "No lower state came from starting with parallel or opposed spins.", "It has no gap, as the valence and conduction bands overlap, by at least 0.10 eV.", "Its bands, in r²SCAN, touch or overlap only slightly, and that functional can close a real gap."]}, "run_times": {"relaxation_and_ground_state": ["The learned potential PET-MAD, first guess at the structure, which DFT may not use (16 atoms): 12 s on 4 vCPUs (AMD EPYC).", "r²SCAN single point, 8 runs (16 atoms): from 8 s (5×5×5 k-mesh, light settings) to 33 s (5×5×5 k-mesh, spin-polarised, light settings) on 4 vCPUs (Intel Xeon), summing to 2.7 min.", "r²SCAN single point, 3 runs (32 atoms, spin-polarised, light settings): from 7 s (4×4×4 k-mesh) to 16 s (64 k-points) on 16 vCPUs (Intel Xeon), summing to 36 s.", "r²SCAN relaxation (16 atoms, 250 k-points, 5 steps): 9 s on 16 vCPUs (Intel Xeon).", "r²SCAN single point with band energies, 2 runs (16 atoms, 250 k-points): 6 s (bands at 69 k-points) and 28 s (bands at 249 k-points) on 16 vCPUs (Intel Xeon).", "r²SCAN single point with band energies, 2 runs (16 atoms, 250 k-points): 20 s (bands at 7 k-points) and 24 s (bands at 26 k-points) on 4 vCPUs (Intel Xeon).", "Together these used 35 vCPU-minutes."]}}